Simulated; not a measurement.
{"formula": "LuPtGa", "space_group": "Pnma", "property": "electric field gradients and quadrupole couplings", "method": {"name": "r²SCAN", "program": "dft", "known_error": "These runs use's own PAW data, which differ from the ground state's."}, "notes": ["The gradients are for atoms at rest. Vzz is the tensor's principal value of largest size. A coupling is the size of eQVzz/h, for the isotope's tabulated quadrupole moment Q (Stone, IAEA, INDC(NDS)-0833, 2021).", "Spin–orbit coupling is left out, which can move the gradients at and beside Lu and Pt. In our tests it moved some heavy elements' by next to nothing, and Bi's in Bi₂Se₃ by over half.", "We haven't compared a gradient at Pt with measurement, so the known error doesn't cover it."], "caution": "Some of these results are doubtful; see the notes after them.", "values": {"sites": {"Lu": {"Vzz_1e21_V_per_m2": 6.29, "asymmetry": 0.35, "isotope": "175Lu", "quadrupole_coupling_size_MHz": 531, "highest_NQR_line_MHz": 112}, "Pt": {"Vzz_1e21_V_per_m2": 29.6, "asymmetry": 0.35, "Vzz_axis": "at 90° to its shortest bond (to Ga)"}, "Ga": {"Vzz_1e21_V_per_m2": 8.85, "asymmetry": 0.14, "isotope": "69Ga", "quadrupole_coupling_size_MHz": 36.6, "highest_NQR_line_MHz": 18.4}}}, "structure": {"cell": {"a": 6.717, "b": 4.372, "c": 7.577}, "sites": [["Lu", "4c", 0.0124, 0.25, 0.2006], ["Pt", "4c", 0.2745, 0.25, 0.9032], ["Ga", "4c", 0.176, 0.25, 0.5761]], "relaxed_in": "r²SCAN", "starting_structure": "a calculated one from the Materials Project"}, "ground_state": {"method": "r²SCAN", "program": "dft", "energy_above_hull_meV_per_atom": 0, "magnetic_order": "none"}, "notes_on_the_results": {"notes": ["By Löwdin's projections in the DFT code, Pt's d orbitals hold 8.95 electrons, and dxy + dx²−y² − (dxz + dyz)/2 − dz² is −0.03, with z along the axis of Vzz. These counts move charge from anions to cations, so they compare only between sites with like neighbours, and to about 0.03 electron. A positive imbalance makes Vzz more positive, but uneven p orbitals, which aren't counted, often outweigh it.", "The gradient at Pt is what is left of large parts that cancel.", "At Lu and Ga, a coarser mesh of k-points may change the gradient by up to a quarter, or by 0.04 × 10²¹ V/m² where it is small.", "The remaining notes are on the crystal's structure and ground state.", "Learned potentials relaxed some other structures of this formula and put them higher, and DFT didn't calculate them, so one may still be lower."]}, "run_times": {"this_property": ["r²SCAN single point with electric field gradients (12 atoms, 840 k-points): 95 s on 4 vCPUs (Intel Xeon).", "r²SCAN single point with electric field gradients on a coarser k-mesh as a check (12 atoms, 400 k-points): 63 s on 4 vCPUs (Intel Xeon).", "r²SCAN single point (12 atoms, 400 k-points): 24 s on 16 vCPUs (AMD EPYC).", "Together these used 17 vCPU-minutes."]}}